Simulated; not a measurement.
{"formula": "C8H9CoNO6", "space_group": "P-1", "property": "band gap", "method": {"name": "HSE06, without phonons or spin–orbit coupling", "program": "dft", "known_error": "In our tests on 44 magnetic insulators of 3d metals, HSE06 missed the measured gap, mostly an edge of absorption, by 0.7 eV on average, and was usually too wide."}, "notes": ["Excitations within a partly filled d shell can absorb light far below this gap.", "Coordinates of k are in the reciprocal axes of the conventional cell.", "The remaining notes are on the crystal's structure and ground state.", "r²SCAN+rVV10 can choose the wrong magnetic order, or give one to a crystal that really has none."], "values": {"band_gap_eV": 3.7, "gap_type": "direct", "valence_top_at": "zone-boundary point k = (0, 0, 0.5)", "conduction_bottom_at": "zone-boundary point k = (0, 0, 0.5)", "least_direct_gap_eV": 3.7}, "structure": {"cell": {"a": 6.436, "b": 7.943, "c": 10.179, "alpha": 113.31, "beta": 101.12, "gamma": 98.96}, "sites": [["N", "2i", 0.1351, 0.4538, 0.2024], ["H", "2i", 0.0149, 0.4071, 0.1046], ["H", "2i", 0.0686, 0.419, 0.2744], ["H", "2i", 0.1002, 0.2792, 0.5818], ["H", "2i", 0.1461, 0.1066, 0.3855], ["H", "2i", 0.1941, 0.8409, 0.8834], ["H", "2i", 0.2403, 0.2414, 0.7078], ["H", "2i", 0.266, 0.3482, 0.9546], ["H", "2i", 0.4027, 0.1249, 0.4352], ["H", "2i", 0.3978, 0.3824, 0.3942], ["Co", "2i", 0.2023, 0.7587, 0.3046], ["C", "2i", 0.2383, 0.7468, 0.6047], ["C", "2i", 0.3094, 0.3691, 0.1761], ["C", "2i", 0.331, 0.7797, 0.8657], ["C", "2i", 0.3788, 0.7721, 0.1108], ["C", "2i", 0.3622, 0.3231, 0.0417], ["C", "2i", 0.3832, 0.733, 0.7316], ["C", "2i", 0.4369, 0.3412, 0.2888], ["C", "2i", 0.4559, 0.7485, 0.9778], ["O", "2i", 0.0413, 0.7428, 0.6009], ["O", "2i", 0.1213, 0.2979, 0.6849], ["O", "2i", 0.1733, 0.7483, 0.0953], ["O", "2i", 0.2553, 0.0464, 0.415], ["O", "2i", 0.3253, 0.7538, 0.5038], ["O", "2i", 0.5051, 0.8034, 0.2341]], "relaxed_in": "r²SCAN+rVV10", "starting_structure": "a measured one from the Crystallography Open Database"}, "ground_state": {"method": "r²SCAN+rVV10", "program": "dft", "energy_above_hull_meV_per_atom": 127, "band_gap_eV": 1.82, "magnetic_order": "antiferromagnetic"}, "run_times": {"this_property": ["HSE06 single point with band energies (50 atoms, 18 k-points, bands at 8 k-points, spin-polarised): 4.5 min on 16 vCPUs (AMD EPYC)."]}}